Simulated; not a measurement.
{"series": "A molecule breaks one of a surface atom's bonds (the etchant: HBr; the proton's relay: none; the surface: α-quartz SiO₂(0001) with 9.7 geminal silanols per nm²; the site: 1; the atom's end groups at first: F₂; the kind of bond: one to the solid; the earlier steps' gas: HF)", "what_changes": "the number of earlier steps on that atom", "about": "These values are gathered from the members' own records, and the series may have further members that aren't given here. A pair of members is compared in the methods that have both. The methods disagree on it if two put it in opposite orders, each by more than any stated margin, and it's otherwise too close to tell if one is within that margin. Signs are counted likewise. A percentage is null where the mean size is within the margin. Agreement between methods doesn't show that they're right.", "quantities": [{"quantity": "the barrier from the lowest earlier minimum on the surface to the saddle, in eV", "methods_and_checks": ["Plane-wave PAW DFT on slabs in VASP 6.6.1, with no zero-point terms. A learned potential proposed the structures, r²SCAN+rVV10 converged them, and any other method is a single point on those. Where 17 saddles from the same search were set against experiments, mostly for small molecules on silicon and metals, r²SCAN+rVV10's energy from the gas was off by 0.38 eV on average (70% of their mean size), and too low in 16. Against seven measured activation energies of eliminations from silanes, halodisilanes and germanes in the gas, r²SCAN+rVV10 with zero-point terms was off by 0.18 eV on average (8%), and missed our mark on the changes between like reactions (0.28 eV off, or about 100% of their mean size). On those molecules ωB97M-V (7%) and CCSD(T) (5%) met our marks. The highest step of one atom's removal didn't predict the measured activation energies of eight whole etches of Si and SiO₂, and missed our mark. Three of those, all by halogens or their atoms, had a stage for which no path to a stable product was found, and the other five were off by 0.8 eV on average (about 80%). These checks, and any counts of repeated searches, are from calculations in our DFT code, another code. The quickest 26 of 28 steps that were searched afresh in both codes had the same sort of outcome, though in one a search found only a part of the path. Their r²SCAN+rVV10 barriers and other energies differed by a mean 0.018 eV (under 2%), and by at most 0.05 eV but for two reaction energies (0.13 and 0.28 eV), whose searches probably found different products. The other 2 weren't compared. RPBE has no dispersion term, so can put a state that dispersion binds, as it does a large adsorbed molecule, far too high. The methods' agreement is therefore also counted without it. A value “on a cluster” is a hybrid's on the slab, corrected to the named method on a cluster that is cut from it, and so isn't independent of that hybrid's."], "members": [{"member": "0, (*O)₂SiF₂, bond to *O (a back bond)", "r²SCAN+rVV10": 1.79, "CCSD(T) on a cluster": 1.95, "HSE06-D3(BJ)": 1.77, "rev-vdW-DF2": 1.73, "RPBE": 1.92, "ωB97M-V on a cluster": 1.81}, {"member": "1, (*O)SiF₃, bond to *O (a back bond)", "r²SCAN+rVV10": 1.79, "HSE06-D3(BJ)": 1.82, "rev-vdW-DF2": 1.74, "RPBE": 1.99}], "agreement": {"margin": 0.03, "all methods but CCSD(T) on a cluster and RPBE and ωB97M-V on a cluster": {"on_each_member's_sign": {"agree": 2, "disagree": 0}, "on_each_pair's_order": {"agree": 0, "disagree": 0, "too_close_to_tell": 1}}, "all methods": {"on_each_member's_sign": {"agree": 2, "disagree": 0}, "on_each_pair's_order": {"agree": 0, "disagree": 0, "too_close_to_tell": 1}}, "HSE06-D3(BJ) against r²SCAN+rVV10": {"on_each_member's_sign": {"agree": 2, "disagree": 0}, "on_each_pair's_order": {"agree": 0, "disagree": 0, "too_close_to_tell": 1}, "mean_difference": 0.005, "mean_absolute_difference_as_percent_of_the_mean_size": 1.4, "mean_absolute_difference_in_changes_between_members_as_percent_of_their_mean_size": null}, "rev-vdW-DF2 against r²SCAN+rVV10": {"on_each_member's_sign": {"agree": 2, "disagree": 0}, "on_each_pair's_order": {"agree": 0, "disagree": 0, "too_close_to_tell": 1}, "mean_difference": -0.055, "mean_absolute_difference_as_percent_of_the_mean_size": 3.1, "mean_absolute_difference_in_changes_between_members_as_percent_of_their_mean_size": null}, "RPBE against r²SCAN+rVV10": {"on_each_member's_sign": {"agree": 2, "disagree": 0}, "on_each_pair's_order": {"agree": 0, "disagree": 0, "too_close_to_tell": 1}, "mean_difference": 0.165, "mean_absolute_difference_as_percent_of_the_mean_size": 9.2, "mean_absolute_difference_in_changes_between_members_as_percent_of_their_mean_size": null}}}, {"quantity": "the largest rise on the whole way from the reactants to the products, any desorption included, in eV", "methods_and_checks": ["Plane-wave PAW DFT on slabs in VASP 6.6.1, with no zero-point terms. A learned potential proposed the structures, r²SCAN+rVV10 converged them, and any other method is a single point on those. Where 17 saddles from the same search were set against experiments, mostly for small molecules on silicon and metals, r²SCAN+rVV10's energy from the gas was off by 0.38 eV on average (70% of their mean size), and too low in 16. Against seven measured activation energies of eliminations from silanes, halodisilanes and germanes in the gas, r²SCAN+rVV10 with zero-point terms was off by 0.18 eV on average (8%), and missed our mark on the changes between like reactions (0.28 eV off, or about 100% of their mean size). On those molecules ωB97M-V (7%) and CCSD(T) (5%) met our marks. The highest step of one atom's removal didn't predict the measured activation energies of eight whole etches of Si and SiO₂, and missed our mark. Three of those, all by halogens or their atoms, had a stage for which no path to a stable product was found, and the other five were off by 0.8 eV on average (about 80%). These checks, and any counts of repeated searches, are from calculations in our DFT code, another code. The quickest 26 of 28 steps that were searched afresh in both codes had the same sort of outcome, though in one a search found only a part of the path. Their r²SCAN+rVV10 barriers and other energies differed by a mean 0.018 eV (under 2%), and by at most 0.05 eV but for two reaction energies (0.13 and 0.28 eV), whose searches probably found different products. The other 2 weren't compared. RPBE has no dispersion term, so can put a state that dispersion binds, as it does a large adsorbed molecule, far too high. The methods' agreement is therefore also counted without it. A value “on a cluster” is a hybrid's on the slab, corrected to the named method on a cluster that is cut from it, and so isn't independent of that hybrid's."], "members": [{"member": "0, (*O)₂SiF₂, bond to *O (a back bond)", "r²SCAN+rVV10": 1.79, "CCSD(T) on a cluster": 1.95, "HSE06-D3(BJ)": 1.77, "rev-vdW-DF2": 1.73, "RPBE": 1.92, "ωB97M-V on a cluster": 1.81}, {"member": "1, (*O)SiF₃, bond to *O (a back bond)", "r²SCAN+rVV10": 1.79, "HSE06-D3(BJ)": 1.82, "rev-vdW-DF2": 1.74, "RPBE": 1.99}], "agreement": {"margin": 0.03, "all methods but CCSD(T) on a cluster and RPBE and ωB97M-V on a cluster": {"on_each_member's_sign": {"agree": 2, "disagree": 0}, "on_each_pair's_order": {"agree": 0, "disagree": 0, "too_close_to_tell": 1}}, "all methods": {"on_each_member's_sign": {"agree": 2, "disagree": 0}, "on_each_pair's_order": {"agree": 0, "disagree": 0, "too_close_to_tell": 1}}, "HSE06-D3(BJ) against r²SCAN+rVV10": {"on_each_member's_sign": {"agree": 2, "disagree": 0}, "on_each_pair's_order": {"agree": 0, "disagree": 0, "too_close_to_tell": 1}, "mean_difference": 0.005, "mean_absolute_difference_as_percent_of_the_mean_size": 1.4, "mean_absolute_difference_in_changes_between_members_as_percent_of_their_mean_size": null}, "rev-vdW-DF2 against r²SCAN+rVV10": {"on_each_member's_sign": {"agree": 2, "disagree": 0}, "on_each_pair's_order": {"agree": 0, "disagree": 0, "too_close_to_tell": 1}, "mean_difference": -0.055, "mean_absolute_difference_as_percent_of_the_mean_size": 3.1, "mean_absolute_difference_in_changes_between_members_as_percent_of_their_mean_size": null}, "RPBE against r²SCAN+rVV10": {"on_each_member's_sign": {"agree": 2, "disagree": 0}, "on_each_pair's_order": {"agree": 0, "disagree": 0, "too_close_to_tell": 1}, "mean_difference": 0.165, "mean_absolute_difference_as_percent_of_the_mean_size": 9.2, "mean_absolute_difference_in_changes_between_members_as_percent_of_their_mean_size": null}}}, {"quantity": "the saddle's energy from the gas, in eV", "methods_and_checks": ["Plane-wave PAW DFT on slabs in VASP 6.6.1, with no zero-point terms. A learned potential proposed the structures, r²SCAN+rVV10 converged them, and any other method is a single point on those. Where 17 saddles from the same search were set against experiments, mostly for small molecules on silicon and metals, r²SCAN+rVV10's energy from the gas was off by 0.38 eV on average (70% of their mean size), and too low in 16. Against seven measured activation energies of eliminations from silanes, halodisilanes and germanes in the gas, r²SCAN+rVV10 with zero-point terms was off by 0.18 eV on average (8%), and missed our mark on the changes between like reactions (0.28 eV off, or about 100% of their mean size). On those molecules ωB97M-V (7%) and CCSD(T) (5%) met our marks. The highest step of one atom's removal didn't predict the measured activation energies of eight whole etches of Si and SiO₂, and missed our mark. Three of those, all by halogens or their atoms, had a stage for which no path to a stable product was found, and the other five were off by 0.8 eV on average (about 80%). These checks, and any counts of repeated searches, are from calculations in our DFT code, another code. The quickest 26 of 28 steps that were searched afresh in both codes had the same sort of outcome, though in one a search found only a part of the path. Their r²SCAN+rVV10 barriers and other energies differed by a mean 0.018 eV (under 2%), and by at most 0.05 eV but for two reaction energies (0.13 and 0.28 eV), whose searches probably found different products. The other 2 weren't compared. RPBE has no dispersion term, so can put a state that dispersion binds, as it does a large adsorbed molecule, far too high. The methods' agreement is therefore also counted without it. A value “on a cluster” is a hybrid's on the slab, corrected to the named method on a cluster that is cut from it, and so isn't independent of that hybrid's."], "members": [{"member": "0, (*O)₂SiF₂, bond to *O (a back bond)", "r²SCAN+rVV10": 1.27, "CCSD(T) on a cluster": 1.44, "HSE06-D3(BJ)": 1.24, "rev-vdW-DF2": 1.24, "RPBE": 1.79, "ωB97M-V on a cluster": 1.3}, {"member": "1, (*O)SiF₃, bond to *O (a back bond)", "r²SCAN+rVV10": 1.26, "CCSD(T) on a cluster": 1.5, "HSE06-D3(BJ)": 1.31, "rev-vdW-DF2": 1.27, "RPBE": 1.81, "ωB97M-V on a cluster": 1.38}], "agreement": {"margin": 0.03, "all methods but CCSD(T) on a cluster and RPBE and ωB97M-V on a cluster": {"on_each_member's_sign": {"agree": 2, "disagree": 0}, "on_each_pair's_order": {"agree": 0, "disagree": 0, "too_close_to_tell": 1}}, "all methods": {"on_each_member's_sign": {"agree": 2, "disagree": 0}, "on_each_pair's_order": {"agree": 0, "disagree": 0, "too_close_to_tell": 1}}, "HSE06-D3(BJ) against r²SCAN+rVV10": {"on_each_member's_sign": {"agree": 2, "disagree": 0}, "on_each_pair's_order": {"agree": 0, "disagree": 0, "too_close_to_tell": 1}, "mean_difference": 0.01, "mean_absolute_difference_as_percent_of_the_mean_size": 3.2, "mean_absolute_difference_in_changes_between_members_as_percent_of_their_mean_size": null}, "rev-vdW-DF2 against r²SCAN+rVV10": {"on_each_member's_sign": {"agree": 2, "disagree": 0}, "on_each_pair's_order": {"agree": 0, "disagree": 0, "too_close_to_tell": 1}, "mean_difference": -0.01, "mean_absolute_difference_as_percent_of_the_mean_size": 1.6, "mean_absolute_difference_in_changes_between_members_as_percent_of_their_mean_size": null}, "CCSD(T) on a cluster against r²SCAN+rVV10": {"on_each_member's_sign": {"agree": 2, "disagree": 0}, "on_each_pair's_order": {"agree": 0, "disagree": 0, "too_close_to_tell": 1}, "mean_difference": 0.205, "mean_absolute_difference_as_percent_of_the_mean_size": 16.2, "mean_absolute_difference_in_changes_between_members_as_percent_of_their_mean_size": null}, "RPBE against r²SCAN+rVV10": {"on_each_member's_sign": {"agree": 2, "disagree": 0}, "on_each_pair's_order": {"agree": 0, "disagree": 0, "too_close_to_tell": 1}, "mean_difference": 0.535, "mean_absolute_difference_as_percent_of_the_mean_size": 42.3, "mean_absolute_difference_in_changes_between_members_as_percent_of_their_mean_size": null}, "ωB97M-V on a cluster against r²SCAN+rVV10": {"on_each_member's_sign": {"agree": 2, "disagree": 0}, "on_each_pair's_order": {"agree": 0, "disagree": 0, "too_close_to_tell": 1}, "mean_difference": 0.075, "mean_absolute_difference_as_percent_of_the_mean_size": 5.9, "mean_absolute_difference_in_changes_between_members_as_percent_of_their_mean_size": null}}}, {"quantity": "the adsorption energy, in eV", "methods_and_checks": ["Plane-wave PAW DFT on slabs in VASP 6.6.1, with no zero-point terms. A learned potential proposed the structures, r²SCAN+rVV10 converged them, and any other method is a single point on those. Where 17 saddles from the same search were set against experiments, mostly for small molecules on silicon and metals, r²SCAN+rVV10's energy from the gas was off by 0.38 eV on average (70% of their mean size), and too low in 16. Against seven measured activation energies of eliminations from silanes, halodisilanes and germanes in the gas, r²SCAN+rVV10 with zero-point terms was off by 0.18 eV on average (8%), and missed our mark on the changes between like reactions (0.28 eV off, or about 100% of their mean size). On those molecules ωB97M-V (7%) and CCSD(T) (5%) met our marks. The highest step of one atom's removal didn't predict the measured activation energies of eight whole etches of Si and SiO₂, and missed our mark. Three of those, all by halogens or their atoms, had a stage for which no path to a stable product was found, and the other five were off by 0.8 eV on average (about 80%). These checks, and any counts of repeated searches, are from calculations in our DFT code, another code. The quickest 26 of 28 steps that were searched afresh in both codes had the same sort of outcome, though in one a search found only a part of the path. Their r²SCAN+rVV10 barriers and other energies differed by a mean 0.018 eV (under 2%), and by at most 0.05 eV but for two reaction energies (0.13 and 0.28 eV), whose searches probably found different products. The other 2 weren't compared. RPBE has no dispersion term, so can put a state that dispersion binds, as it does a large adsorbed molecule, far too high. The methods' agreement is therefore also counted without it. A value “on a cluster” is a hybrid's on the slab, corrected to the named method on a cluster that is cut from it, and so isn't independent of that hybrid's."], "members": [{"member": "0, (*O)₂SiF₂, bond to *O (a back bond)", "r²SCAN+rVV10": -0.53, "CCSD(T) on a cluster": -0.51, "HSE06-D3(BJ)": -0.52, "rev-vdW-DF2": -0.49, "RPBE": -0.13, "ωB97M-V on a cluster": -0.51}, {"member": "1, (*O)SiF₃, bond to *O (a back bond)", "r²SCAN+rVV10": -0.52, "HSE06-D3(BJ)": -0.51, "rev-vdW-DF2": -0.48, "RPBE": -0.18}], "agreement": {"margin": 0.03, "all methods but CCSD(T) on a cluster and RPBE and ωB97M-V on a cluster": {"on_each_member's_sign": {"agree": 2, "disagree": 0}, "on_each_pair's_order": {"agree": 0, "disagree": 0, "too_close_to_tell": 1}}, "all methods": {"on_each_member's_sign": {"agree": 2, "disagree": 0}, "on_each_pair's_order": {"agree": 0, "disagree": 0, "too_close_to_tell": 1}}, "HSE06-D3(BJ) against r²SCAN+rVV10": {"on_each_member's_sign": {"agree": 2, "disagree": 0}, "on_each_pair's_order": {"agree": 0, "disagree": 0, "too_close_to_tell": 1}, "mean_difference": 0.01, "mean_absolute_difference_as_percent_of_the_mean_size": 1.9, "mean_absolute_difference_in_changes_between_members_as_percent_of_their_mean_size": null}, "rev-vdW-DF2 against r²SCAN+rVV10": {"on_each_member's_sign": {"agree": 2, "disagree": 0}, "on_each_pair's_order": {"agree": 0, "disagree": 0, "too_close_to_tell": 1}, "mean_difference": 0.04, "mean_absolute_difference_as_percent_of_the_mean_size": 7.6, "mean_absolute_difference_in_changes_between_members_as_percent_of_their_mean_size": null}, "RPBE against r²SCAN+rVV10": {"on_each_member's_sign": {"agree": 2, "disagree": 0}, "on_each_pair's_order": {"agree": 0, "disagree": 0, "too_close_to_tell": 1}, "mean_difference": 0.37, "mean_absolute_difference_as_percent_of_the_mean_size": 70.5, "mean_absolute_difference_in_changes_between_members_as_percent_of_their_mean_size": null}}}, {"quantity": "the reaction energy, in eV", "methods_and_checks": ["Plane-wave PAW DFT on slabs in VASP 6.6.1, with no zero-point terms. A learned potential proposed the structures, r²SCAN+rVV10 converged them, and any other method is a single point on those. Where 17 saddles from the same search were set against experiments, mostly for small molecules on silicon and metals, r²SCAN+rVV10's energy from the gas was off by 0.38 eV on average (70% of their mean size), and too low in 16. Against seven measured activation energies of eliminations from silanes, halodisilanes and germanes in the gas, r²SCAN+rVV10 with zero-point terms was off by 0.18 eV on average (8%), and missed our mark on the changes between like reactions (0.28 eV off, or about 100% of their mean size). On those molecules ωB97M-V (7%) and CCSD(T) (5%) met our marks. The highest step of one atom's removal didn't predict the measured activation energies of eight whole etches of Si and SiO₂, and missed our mark. Three of those, all by halogens or their atoms, had a stage for which no path to a stable product was found, and the other five were off by 0.8 eV on average (about 80%). These checks, and any counts of repeated searches, are from calculations in our DFT code, another code. The quickest 26 of 28 steps that were searched afresh in both codes had the same sort of outcome, though in one a search found only a part of the path. Their r²SCAN+rVV10 barriers and other energies differed by a mean 0.018 eV (under 2%), and by at most 0.05 eV but for two reaction energies (0.13 and 0.28 eV), whose searches probably found different products. The other 2 weren't compared. RPBE has no dispersion term, so can put a state that dispersion binds, as it does a large adsorbed molecule, far too high. The methods' agreement is therefore also counted without it. A value “on a cluster” is a hybrid's on the slab, corrected to the named method on a cluster that is cut from it, and so isn't independent of that hybrid's."], "members": [{"member": "0, (*O)₂SiF₂, bond to *O (a back bond)", "note": "It's to the lowest product found, which is at another bond or site than the path. The path's own is +0.66 eV in r²SCAN+rVV10.", "r²SCAN+rVV10": 0.27, "HSE06-D3(BJ)": 0.31, "rev-vdW-DF2": 0.34, "RPBE": 0.75}, {"member": "1, (*O)SiF₃, bond to *O (a back bond)", "r²SCAN+rVV10": 0.43, "CCSD(T) on a cluster": 0.43, "HSE06-D3(BJ)": 0.3, "rev-vdW-DF2": 0.23, "RPBE": -0.55, "ωB97M-V on a cluster": 0.42}], "agreement": {"margin": 0.03, "all methods but RPBE and CCSD(T) on a cluster and ωB97M-V on a cluster": {"on_each_member's_sign": {"agree": 2, "disagree": 0}, "on_each_pair's_order": {"agree": 0, "disagree": 1}}, "all methods": {"on_each_member's_sign": {"agree": 1, "disagree": 1}, "on_each_pair's_order": {"agree": 0, "disagree": 1}}, "HSE06-D3(BJ) against r²SCAN+rVV10": {"on_each_member's_sign": {"agree": 2, "disagree": 0}, "on_each_pair's_order": {"agree": 0, "disagree": 0, "too_close_to_tell": 1}, "mean_difference": -0.045, "mean_absolute_difference_as_percent_of_the_mean_size": 24.3, "mean_absolute_difference_in_changes_between_members_as_percent_of_their_mean_size": 106.3}, "rev-vdW-DF2 against r²SCAN+rVV10": {"on_each_member's_sign": {"agree": 2, "disagree": 0}, "on_each_pair's_order": {"agree": 0, "disagree": 1}, "mean_difference": -0.065, "mean_absolute_difference_as_percent_of_the_mean_size": 38.6, "mean_absolute_difference_in_changes_between_members_as_percent_of_their_mean_size": 168.8}, "RPBE against r²SCAN+rVV10": {"on_each_member's_sign": {"agree": 1, "disagree": 1}, "on_each_pair's_order": {"agree": 0, "disagree": 1}, "mean_difference": -0.25, "mean_absolute_difference_as_percent_of_the_mean_size": 208.6, "mean_absolute_difference_in_changes_between_members_as_percent_of_their_mean_size": 912.5}}}]}